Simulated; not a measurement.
{"formula": "Ca2SnN2", "space_group": "Cmce", "property": "Mössbauer parameters", "of": {"nucleus": "119Sn"}, "method": {"name": "r²SCAN", "program": "dft", "known_error": "These runs use's own PAW data, which differ from the ground state's."}, "notes": ["The parameters are for atoms at rest. Velocities are for the γ ray of 23.87 keV. The splitting has the sign of eQVzz, for the excited level's tabulated quadrupole moment Q of −132 mb (Stone, IAEA, INDC(NDS)-0833, 2021).", "The isomer shift is against CaSnO₃ or SnO₂, from the density at the nucleus by a straight line that is fitted to the measured shifts of 27 sites. How well it ranks similar crystals hasn't been tested.", "Spin–orbit coupling is left out, which can move the gradients at and beside Sn. In our tests it moved some heavy elements' by next to nothing, and Bi's in Bi₂Se₃ by over half."], "caution": "The crystal's structure or ground state is in some doubt; see the notes after the results.", "structure": {"cell": {"a": 5.084, "b": 11.193, "c": 12.035}, "sites": [["Ca", "8f", 0, 0.0393, 0.1379], ["Ca", "8f", 0, 0.1381, 0.5462], ["Sn", "8f", 0, 0.243, 0.3146], ["N", "8f", 0, 0.062, 0.3589], ["N", "8f", 0, 0.1518, 0.9548]], "relaxed_in": "r²SCAN", "starting_structure": "a calculated one from the Materials Project"}, "values": {"sites": {"Sn": {"isomer_shift_mm_per_s": 1.65, "quadrupole_splitting_mm_per_s": -1.6, "Vzz_1e21_V_per_m2": 18.8, "asymmetry": 0.38, "Vzz_axis": "along a"}}}, "ground_state": {"method": "r²SCAN", "program": "dft", "energy_above_hull_meV_per_atom": 0, "magnetic_order": "none"}, "notes_on_the_results": {"notes": ["By Löwdin's projections in the DFT code, Sn's valence shell holds 1.19 s and 2.31 p electrons, of which the p orbital along the axis of Vzz holds 0.81 electrons, and the two across it 0.75 each on average. These counts move charge from anions to cations, so they compare only between sites with like neighbours, and to about 0.03 electron. In our tests an imbalance of under 0.2 electron followed the gradient poorly. In a few test crystals an s electron was worth about +3.6 mm/s of shift, and a p electron −0.4.", "The remaining notes are on the crystal's structure and ground state.", "The ground state's bands, in r²SCAN, touch or overlap only slightly, and that functional can close a real gap."]}, "run_times": {"this_property": ["r²SCAN single point with electric field gradients (20 atoms, 640 k-points): 2.0 min on 4 vCPUs (Intel Xeon).", "r²SCAN single point with electric field gradients on a coarser k-mesh as a check (20 atoms, 240 k-points): 64 s on 4 vCPUs (Intel Xeon).", "r²SCAN single point (20 atoms, 144 k-points): 12 s on 16 vCPUs (AMD EPYC).", "Together these used 16 vCPU-minutes."]}}